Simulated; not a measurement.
{"formula": "TiAu4In", "space_group": "Pmmm", "property": "magnetic moments under pressure", "method": {"name": "r²SCAN, from cells of slightly less and more volume with the shape and atoms relaxed, at 0 K", "program": "dft", "known_error": "In our tests of r²SCAN on three strongly magnetic metals, the net moment's fall with pressure was within 12% of the measured one in two of them, but three times too small in YFe₂, and in 29 crystals whose d ln m/d ln V was 1 or more, another meta-GGA found no magnetic order in half, and typically differed by a factor of two in the rest."}, "notes": ["The values leave out spin–orbit coupling.", "The remaining notes are on the crystal's structure and ground state.", "r²SCAN can give a metal moments that are too large, or that the real one lacks, and can choose the wrong order."], "caution": "The crystal's structure or ground state is in some doubt; see the notes after the results.", "structure": {"cell": {"a": 3.312, "b": 3.677, "c": 8.824}, "sites": [["Ti", "1a", 0, 0, 0], ["Au", "2q", 0, 0, 0.3262], ["Au", "2t", 0.5, 0.5, 0.1566], ["In", "1h", 0.5, 0.5, 0.5]], "relaxed_in": "r²SCAN", "starting_structure": "a calculated one from the Alexandria database"}, "values": {"log_moment_slope_with_log_volume": 1.94, "hydrostatic_bulk_modulus_GPa": 128}, "ground_state": {"method": "r²SCAN", "program": "dft", "energy_above_hull_meV_per_atom": 60, "magnetic_order": "ferromagnetic", "kind_of_order_is_decided_in_this_method": false}, "notes_on_the_results": {"notes": ["With 2% less and more volume (steps of 0.02 in ln V), and the shape and atoms relaxed, in the same magnetic order, the pressure changes by +2.73 and −2.38 GPa, which is a bulk modulus of 128 GPa. Each 1% of volume changes a by 0.62%, b by 0.12% and c by 0.26%.", "The integral of the spin density's size, which is 0.15 μB per atom, changes by −3.40% when squeezed and by +4.36% when stretched, so d ln m/d ln V is 1.94. The net moment changes by −0.020 and +0.032 μB per formula unit.", "The remaining notes are on the crystal's structure and ground state.", "The magnetic order is undecided, since the lowest states are too close to rank with confidence."]}, "run_times": {"this_property": ["r²SCAN relaxation in a fixed cell, 8 runs (6 atoms, 792 k-points, spin-polarised): from 22 s (3 steps) to 40 s (4 steps) on 16 vCPUs, summing to 3.7 min."]}}